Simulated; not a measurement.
{"formula": "K2AuBi", "space_group": "Cmcm", "property": "surface energy and band edges", "of": {"face": "(1 1 0)", "termination": "K, with Bi at 1.34 Å beneath it as cut"}, "method": {"name": "r²SCAN+rVV10 on a slab, with HSE06 for the band edges that are marked so", "program": "dft", "known_error": "In our tests on ten faces, ionisation energies were on average 0.4 eV off in HSE06 and 0.8 in r²SCAN, and up to 1.1 and 1.7 too low (MgO), and seven faces' affinities 0.3 and 0.4 eV off on average, and up to 0.9 and 1.2; the surface energy is untested."}, "notes": ["The cut parts a slightly buckled plane of atoms, and a face that ends in the whole plane can have very different values.", "The slab is bare and stoichiometric. A learned potential (PET-OMat) chose its cut and starting positions, from which r²SCAN+rVV10 relaxed it, with its middle held. A reconstruction may have been missed.", "The remaining notes are on the crystal's structure and ground state.", "With spin–orbit coupling a gap in r²SCAN+rVV10 is usually too narrow, so it needn't be nearer the real one than the gap without."], "caution": "The crystal's structure or ground state is in some doubt; see the notes after the results.", "values": {"surface_energy_J_per_m2": 0.38, "ionisation_energy_eV": 2.88, "electron_affinity_eV": 1.67, "ionisation_energy_hse06_eV": 3.03, "electron_affinity_hse06_eV": 1.58, "gap_at_face_eV": 1.21, "tensile_surface_stress_averaged_over_directions_N_per_m": 0.2, "outer_atoms_move_out_from_slab_middle_A": {"K": -0.47}}, "structure": {"cell": {"a": 10.576, "b": 7.872, "c": 6.583}, "sites": [["K", "8g", 0.1702, 0.3214, 0.25], ["Au", "4a", 0, 0, 0], ["Bi", "4c", 0, 0.721, 0.25]], "relaxed_in": "r²SCAN+rVV10", "starting_structure": "a calculated one from the Materials Project", "slab": {"atoms": 32, "thickness_A": 25.3, "surface_cell": {"a": 6.59, "b": 6.58, "gamma": 90.0}}}, "ground_state": {"method": "r²SCAN+rVV10", "program": "dft", "energy_above_hull_meV_per_atom": 0, "magnetic_order": "none"}, "notes_on_the_results": {"notes": ["The cut breaks 13.8 K–Bi (3.58 to 3.62 Å) bonds per nm², besides 18.4 K–K (3.87 to 4.33 Å) and 9.2 K–Au (4.10 Å) contacts, for the two new faces together.", "The values leave out spin–orbit coupling, which takes the crystal's gap from 1.21 to 1.08 eV, and can move both band edges.", "The remaining notes are on the crystal's structure and ground state.", "Spin–orbit coupling narrows the gap in r²SCAN+rVV10 little, if at all. In our tests on such compounds of Pb, Bi or Po, that gap was typically 20 to 30% narrower than HSE06's, which may itself be too wide."]}, "run_times": {"this_property": ["The learned potential PET-OMat, first guess at the structure, which DFT may not use (8 atoms): 9 s on 4 vCPUs (AMD EPYC).", "The learned potential PET-OMat, screening and relaxations of candidate slabs, 3 runs (at most 128 atoms): from 41 s (1 face) to 5.5 min (14 faces) on 16 vCPUs (AMD EPYC), summing to 7.1 min.", "r²SCAN+rVV10 relaxation in a fixed cell, 5 runs (cell with vacuum): from 16 s (24 atoms, 9 k-points, 4 steps) to 89 s (40 atoms, 4 k-points, 8 steps) on 16 vCPUs (Intel Xeon), summing to 3.1 min.", "r²SCAN+rVV10 single point, 6 runs: from 17 s (24 atoms, 20 k-points, cell with vacuum) to 45 s (32 atoms, 16 k-points, cell with vacuum) on 16 vCPUs (Intel Xeon), summing to 3.4 min.", "r²SCAN+rVV10 single point, 4 runs: from 15 s (8 atoms, 4×4×4 k-mesh) to 36 s (24 atoms, 4 k-points, cell with vacuum) on 4 vCPUs (Intel Xeon), summing to 1.8 min.", "r²SCAN+rVV10 single point with band energies, 2 runs (32 atoms, bands at 16 k-points, cell with vacuum): 64 s (20 k-points) and 74 s (16 k-points) on 16 vCPUs (Intel Xeon).", "r²SCAN+rVV10 single point with band energies, 2 runs (8 atoms, bands at 1 k-point): 13 s (32 k-points) and 14 s (64 k-points) on 4 vCPUs (Intel Xeon).", "HSE06 single point with band energies (8 atoms, 64 k-points, bands at 2 k-points): 27 s on 16 vCPUs (AMD EPYC).", "HSE06 single point, 2 runs (24 atoms, cell with vacuum): 35 s (9 k-points) and 43 s (4 k-points) on 16 vCPUs.", "Together these used 4.9 vCPU-hours.", "These runs were for 3 cuts of its faces together."]}}